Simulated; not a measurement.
{"formula": "TlInSiF6", "space_group": "P3m1", "property": "electric field gradients and quadrupole couplings", "method": {"name": "r²SCAN", "program": "dft", "known_error": "In our tests on 74 crystals, 83 quadrupole couplings of various elements lay typically 10% from the measured ones, and within 25% four times in five, though small ones can be far off."}, "notes": ["The gradients are for atoms at rest. Vzz is the tensor's principal value of largest size. A coupling is the size of eQVzz/h, for the isotope's tabulated quadrupole moment Q (Stone, IAEA, INDC(NDS)-0833, 2021). A site's number counts its element's sites in the structure's order.", "Spin–orbit coupling is left out, which can move the gradients at and beside Tl and In. In our tests it moved some heavy elements' by next to nothing, and Bi's in Bi₂Se₃ by over half.", "We haven't compared a gradient at Tl with measurement, so the known error doesn't cover it.", "The remaining notes are on the crystal's structure and ground state.", "Without spin–orbit coupling, the gap in r²SCAN of a halide of Tl or Pb is typically about 10% too narrow.", "With spin–orbit coupling a gap in r²SCAN is usually too narrow, so it needn't be nearer the real one than the gap without."], "structure": {"cell": {"a": 5.718, "c": 4.946}, "sites": [["Tl", "1a", 0, 0, 0], ["In", "1b", "1/3", "2/3", 0.4183], ["Si", "1c", "2/3", "1/3", 0.6637], ["F", "3d", 0.5253, 0.4747, 0.8579], ["F", "3d", 0.8077, 0.1923, 0.4673]], "relaxed_in": "r²SCAN", "starting_structure": "a calculated one from the Alexandria database"}, "values": {"sites": {"Tl": {"Vzz_1e21_V_per_m2": 4.08, "asymmetry": 0.0}, "In": {"Vzz_1e21_V_per_m2": 1.09, "asymmetry": 0.0, "Vzz_axis": "along c", "isotope": "115In", "quadrupole_coupling_size_MHz": 20.3, "highest_NQR_line_MHz": 3.38}, "Si": {"Vzz_1e21_V_per_m2": 0.23, "asymmetry": 0.0}, "F1": {"Vzz_1e21_V_per_m2": 11.0, "asymmetry": 0.05}, "F2": {"Vzz_1e21_V_per_m2": 11.3, "asymmetry": 0.22}}}, "ground_state": {"method": "r²SCAN", "program": "dft", "energy_above_hull_meV_per_atom": 10, "magnetic_order": "none"}, "notes_on_the_results": {"notes": ["By Löwdin's projections, In's p orbital along the axis of Vzz holds 0.16 electrons, and the two across it 0.18 each on average. These counts move charge from anions to cations, so they compare only between sites with like neighbours, and to about 0.03 electron. In our tests an imbalance of under 0.2 electron followed the gradient poorly."]}, "run_times": {"this_property": ["r²SCAN single point with electric field gradients (9 atoms, 384 k-points): 7 s on 4 vCPUs (AMD EPYC).", "r²SCAN single point (9 atoms, 384 k-points): 10 s on 4 vCPUs (AMD EPYC).", "Together these used 68 vCPU-seconds."]}}